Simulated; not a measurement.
{"formula": "In2Te2Se", "space_group": "Cc", "property": "lattice thermal conductivity", "of": {"temperature_K": 300}, "method": {"name": "the phonons' Boltzmann equation with three-phonon, four-phonon and isotope scattering, and wave-like tunnelling between branches, on forces from r²SCAN+rVV10", "program": "The DFT code, phono3py 4.13 and FourPhonon 1.3, with our own scripts for the force constants", "known_error": "In our test of r²SCAN near 300 K on 44 crystals that are bonded in three dimensions, it lay typically 13% above single crystals' measured values and 50% above polycrystals', and one in ten was off by a factor of 2."}, "notes": ["The crystal is taken as perfectly ordered, and any mixing of its elements on one kind of site, as in a solid solution, would usually lower the conductivity, and greatly if their masses differ widely.", "The conductivity is a mean over directions, for the perfect lattice as it is at 0 K, whether or not that survives to this temperature.", "The force constants were fitted to the forces in 142 randomly displaced supercells, with Born charges found by perturbation theory with r²SCAN.", "The strongest bonds set the cubic forces' share, which says little of a loosely held atom.", "The carriers' medians are weighted by the heat that each mode carries, and that of the free path needn't be the product of the other two. These medians follow whichever modes still carry the heat, so more scattering can raise them.", "Branches are counted from the lowest at each wavevector.", "The phonons' mesh has 990 wavevectors, and a listed mode's share of the heat is that of all its equivalent wavevectors together. The modes nearest Γ also stand for the longer waves that the mesh misses, so their shares, and those of the lowest frequencies, depend on the mesh. The four-phonon rates are sampled at random, so the lifetime and share of a mode that is scattered mostly that way can be far off.", "Tunnelling between branches is in the conductivity, and is left out of the shares of the heat and of the medians.", "The grains' walls are taken to scatter every phonon. The values by axis within one grain have the bulk crystal's tunnelling.", "An element's sites are numbered in the order in which the structure lists them.", "Wavevectors q are in the reciprocal axes of the conventional cell.", "The values leave out spin–orbit coupling.", "The remaining notes are on the crystal's structure and ground state.", "The gap in r²SCAN+rVV10 is typically 20 to 30% too narrow, by our tests.", "With spin–orbit coupling a gap in r²SCAN+rVV10 is usually too narrow, so it needn't be nearer the real one than the gap without."], "structure": {"cell": {"a": 7.445, "b": 12.829, "c": 7.536, "beta": 109.44}, "sites": [["In", "4a", 0, 0.0895, 0], ["In", "4a", 0.046, 0.2575, 0.5094], ["Te", "4a", 0.1494, 0.2773, 0.9034], ["Te", "4a", 0.1939, 0.076, 0.3937], ["Se", "4a", 0.1397, 0.4185, 0.3629]], "relaxed_in": "r²SCAN+rVV10", "starting_structure": "a calculated one, made by putting other elements into a structure from the Materials Project or the Crystallography Open Database and relaxing it with the learned potential PET-OMat"}, "values": {"conductivity_W_per_m_K": 1.8, "conductivity_by_axis_W_per_m_K": {"a": 2.0, "b": 1.3, "c": 2.1}, "principal_conductivities_W_per_m_K": [1.3, 1.8, 2.2], "isotopically_pure_conductivity_W_per_m_K": 1.8, "conductivity_in_100_nm_grains_W_per_m_K": 1.2, "conductivity_by_axis_within_one_100_nm_grain_W_per_m_K": {"a": 1.3, "b": 0.9, "c": 1.4}, "frequency_below_which_heat_is_carried_in_100_nm_grains_cm-1": {"50%": 28, "90%": 55}, "percent_of_heat_by_the_lowest_three_branches_in_100_nm_grains": 73, "lattice_thermal_diffusivity_mm2_per_s": 1.5, "isochoric_heat_capacity_MJ_per_m3_K": 1.18, "heat_carriers": {"median_free_path_nm": 45, "median_speed_km_per_s": 1.4, "median_lifetime_ps": 29, "percent_of_heat_capacity_that_carries_half_the_heat": 1.2}, "frequency_below_which_heat_is_carried_cm-1": {"50%": 24, "90%": 44}, "percent_of_heat_by_frequency_cm-1": {"0 to 10": 10, "10 to 20": 28, "20 to 30": 30, "30 to 40": 18, "40 to 50": 6, "50 to 60": 3, "60 to 70": 1, "over 70": 4}, "percent_of_heat_by_branch": {"1": 33, "2": 28, "3": 20, "4": 6, "5": 4, "6": 1, "7 to 30": 9}, "modes_that_carry_the_most_heat": [{"branch": 1, "at": "q = (1/11, 0, 0)", "equivalent_wavevectors": 2, "frequency_cm-1": 6, "speed_km_per_s": 1.5, "lifetime_ps": 310, "percent_of_heat": 1.4}, {"branch": 3, "at": "q = (1/11, 1/5, 0)", "equivalent_wavevectors": 4, "frequency_cm-1": 18, "speed_km_per_s": 2.7, "lifetime_ps": 44, "percent_of_heat": 1.4}, {"branch": 1, "at": "q = (0, 1/5, 1/9)", "equivalent_wavevectors": 4, "frequency_cm-1": 10, "speed_km_per_s": 1.9, "lifetime_ps": 84, "percent_of_heat": 1.4}, {"branch": 3, "at": "q = (1/11, 0, 0)", "equivalent_wavevectors": 2, "frequency_cm-1": 14, "speed_km_per_s": 3.2, "lifetime_ps": 64, "percent_of_heat": 1.4}, {"branch": 2, "at": "q = (1/11, 0, 0)", "equivalent_wavevectors": 2, "frequency_cm-1": 6, "speed_km_per_s": 1.6, "lifetime_ps": 260, "percent_of_heat": 1.4}, {"branch": 2, "at": "q = (1/11, 1/5, −1/9)", "equivalent_wavevectors": 4, "frequency_cm-1": 13, "speed_km_per_s": 2.2, "lifetime_ps": 64, "percent_of_heat": 1.4}, {"branch": 2, "at": "q = (1/11, 1/5, 0)", "equivalent_wavevectors": 4, "frequency_cm-1": 12, "speed_km_per_s": 1.8, "lifetime_ps": 76, "percent_of_heat": 1.2}, {"branch": 1, "at": "q = (1/11, 1/5, 0)", "equivalent_wavevectors": 4, "frequency_cm-1": 8, "speed_km_per_s": 1.6, "lifetime_ps": 99, "percent_of_heat": 1.2}], "heat_capacity_weighted_anharmonic_linewidth_percent_of_frequency": 1.9, "cubic_forces_at_classical_thermal_displacements_percent_of_harmonic": 21, "four_phonon_percent_of_heat_carrying_phonons_scattering": 21, "tunnelling_percent_of_conductivity": 4}, "ground_state": {"method": "r²SCAN+rVV10", "program": "dft", "energy_above_hull_meV_per_atom": 11, "magnetic_order": "none"}, "notes_on_the_results": {"notes": ["The direction of the lowest principal value lies along b.", "The conductivity would be 39% higher without four-phonon scattering, and unchanged in the relaxation-time approximation.", "Our own correction for the longest sound waves, which phono3py's mesh samples poorly, gives 10% of the conductivity.", "Tunnelling isn't calculated again for the mean values without four-phonon scattering, with one isotope of each element and in grains, but is held at 0.07 W/(m K).", "By the fitted force constants, the lowest optical mode at Γ is 32 cm⁻¹, moving the atoms mostly along b, with 39% of its kinetic energy on In (22% on In2 and 17% on In1), 35% on Te (18% on Te2 and 17% on Te1) and 26% on Se; and the lowest mode of the waves that double the cell, at q = (0, 0, 1/2), is 23 cm⁻¹, with 42% of its kinetic energy on Te (22% on Te2 and 19% on Te1), 42% on In (22% on In1 and 20% on In2) and 17% on Se. Under 40 cm⁻¹ the fit can be off by tens of cm⁻¹, and can hide a weak instability.", "A separate calculation of its harmonic spectrum, by frozen waves, found no imaginary mode at its own wavevectors."]}, "run_times": {"this_property": ["Drawing of randomly displaced supercells: 2 s on 4 vCPUs (AMD EPYC).", "r²SCAN+rVV10 single point, 146 runs: from 8 s (30 atoms, 6 k-points) to 53 s (50 atoms, 12 k-points) on 16 vCPUs (AMD EPYC), summing to 43 min.", "r²SCAN DFPT permittivity and Born charges with their ground state (10 atoms, 84 k-points, 288-point k-mesh for the density and further k-points of its own for the field's response): 2.4 min on 16 vCPUs (AMD EPYC).", "phono3py and FourPhonon, phonon Boltzmann transport with three-phonon scattering and randomly sampled four-phonon processes, after a fit of force constants to given forces (10 atoms, 990 three-phonon q-points): 4.6 min on 16 vCPUs (Intel Xeon).", "Together these used 13 vCPU-hours."]}}